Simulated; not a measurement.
{"formula": "Mg(BF4)2", "space_group": "C2/m", "property": "spin–orbit splittings at the band edges", "method": {"name": "r²SCAN with spin–orbit coupling", "program": "dft", "known_error": "In our tests on 11 semiconductors with no atom heavier than tellurium, r²SCAN's split-off energies were typically 5% under the measured ones (in Carrier and Wei, arXiv:cond-mat/0403409), while its gaps are usually too narrow, and its spin splittings have had only one test against measurement (Sakano et al., arXiv:1205.3005)."}, "notes": ["The bands, and so the gap, were made self-consistent with spin–orbit coupling, with no atom moved.", "The crystal has an inversion, which with time reversal keeps every level twofold, so no band's spins are split.", "Coordinates of k are in the reciprocal axes of the conventional cell.", "The remaining notes are on the crystal's structure and ground state.", "The gap of a halide in r²SCAN+rVV10 is typically 25 to 35% too narrow, by our tests."], "structure": {"cell": {"a": 8.75, "b": 5.093, "c": 5.433, "beta": 89.83}, "sites": [["Mg", "2a", 0, 0, 0], ["B", "4i", 0.3407, 0, 0.2979], ["F", "4i", 0.2017, 0, 0.1638], ["F", "4i", 0.3171, 0, 0.543], ["F", "8j", 0.0748, 0.2758, 0.7769]], "relaxed_in": "r²SCAN+rVV10", "starting_structure": "a calculated one, made by putting other elements into a structure from the Materials Project or the Crystallography Open Database and relaxing it with the learned potential PET-OMat"}, "values": {"r²SCAN_gap_without_the_coupling_eV": 9.34, "r²SCAN_gap_with_the_coupling_eV": 9.34, "valence_top_at": "zone-boundary point k = (0, 0, 0.5)", "conduction_bottom_at": "Γ", "valence_spin_splitting_meV": 0, "valence_spin_splitting_coefficient_α_eV_Å": 0, "conduction_spin_splitting_meV": 0, "conduction_spin_splitting_coefficient_α_eV_Å": 0}, "ground_state": {"method": "r²SCAN+rVV10", "program": "dft", "energy_above_hull_meV_per_atom": 0, "magnetic_order": "none"}, "notes_on_the_results": {"notes": ["Without the coupling, neither edge is a threefold level that lies clear of the other bands, so no split-off energy is given."]}, "run_times": {"this_property": ["r²SCAN single point, 2 runs (11 atoms): 4 s (72 k-points) and 14 s (300 k-points) on 4 vCPUs.", "r²SCAN single point with band energies, 2 runs (11 atoms, 72 k-points): 5 s (bands at 36 k-points) and 12 s (bands at 141 k-points) on 4 vCPUs (AMD EPYC).", "r²SCAN+SOC single point with band energies (11 atoms, 72 k-points, with a search for the band edges): 73 s on 16 vCPUs (Intel Xeon).", "Together these used 22 vCPU-minutes."]}}